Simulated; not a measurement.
{"formula": "ZrVF6", "space_group": "Fm-3m", "property": "Raman spectrum", "method": {"name": "harmonic modes at Γ, from force constants by displacements in r²SCAN+U, and Raman tensors by perturbation theory in PBEsol, with Placzek's formula for a powder's areas at 532 nm and 300 K, off resonance", "program": "The DFT code, with our own scripts for the modes, their symmetries and their areas", "known_error": "In our tests on 11 magnets with a gap, ten of them with a U, half of 62 measured Raman lines were met within 1.2%, and nine in ten within 3.8%."}, "notes": ["Strongest means of largest area. Widths aren't calculated, and a narrow line may stand taller.", "At third order the DFT code takes a magnet only in a GGA without a U, whose gap is usually far too narrow, and the response may then be several times too large. So the lines' areas, the permittivity and any longitudinal frequency are unsettled, and nothing that rests on them counts as a value.", "Only a few kinds of bond are examined in naming a mode's motion, so it may also stretch others.", "The magnetic order has less symmetry than the atoms, and the modes are averaged over its domains, so any splitting that it causes is left out.", "Scattering by magnons is left out.", "The remaining notes are on the crystal's structure and ground state.", "In our tests on five chlorides and bromides, the gap in r²SCAN with a U was up to 1.5 eV too narrow. We have tested no fluoride, whose gap may be several eV too narrow.", "r²SCAN+U can choose the wrong magnetic order, or give one to a crystal that really has none."], "caution": "Some of these results are doubtful; see the notes after them.", "values": {"lines_allowed_by_symmetry": 3, "strongest_line_cm-1": null, "strongest_line_percent_of_area": null, "strongest_line_efficiency_1e-9_per_cm_per_sr": null, "total_efficiency_1e-9_per_cm_per_sr": null, "lines": [{"frequency_cm-1": 233, "symmetry": "T2g", "area_percent_of_strongest": null, "kinetic_energy_and_motion": "F 100%"}, {"frequency_cm-1": 525, "symmetry": "Eg", "area_percent_of_strongest": null, "kinetic_energy_and_motion": "F 100%; stretches Zr–F and V–F"}, {"frequency_cm-1": 632, "symmetry": "A1g", "area_percent_of_strongest": null, "kinetic_energy_and_motion": "F 100%; stretches Zr–F and V–F"}], "optical_modes_by_where_symmetry_allows_them": {"Raman": "A1g + Eg + T2g", "infrared": "3T1u", "neither Raman nor infrared": "T1g + T2u"}, "mean_electronic_permittivity_in_PBEsol": null}, "structure": {"cell": {"a": 8.162}, "sites": [["Zr", "4a", 0, 0, 0], ["V", "4b", 0.5, 0.5, 0.5], ["F", "24e", 0.2467, 0, 0]], "relaxed_in": "r²SCAN+U (U = 1 eV on V)", "starting_structure": "a measured one from the Crystallography Open Database"}, "ground_state": {"method": "r²SCAN+U", "program": "dft", "energy_above_hull_meV_per_atom": 2, "magnetic_order": "antiferromagnetic"}, "notes_on_the_results": {"notes": ["By the unsettled areas, the line of largest area, at 632 cm⁻¹ and of symmetry A1g, has an efficiency of 22614 × 10⁻⁹ per cm and steradian, and 93% of the area of all the lines. Together, they have 24237 × 10⁻⁹ per cm and steradian.", "In the vibration at 632 cm⁻¹, with the largest move of an atom taken as 0.1 Å, the first-order changes of length include +0.10 Å for Zr–F (2.01 Å long) and −0.10 Å for V–F (2.07 Å long).", "With a least direct gap of only 1.38 eV in PBEsol, the Raman strengths are rough, and in our test a gap of 1.2 eV gave ZnO the wrong strongest line. They grow fast as a gap narrows, so any error in the gap shows in them, and a laser of 2.33 eV that is near the real gap, or above it, gives other strengths, by resonance.", "The lowest frequency is too near zero to tell whether the crystal would distort, since for such a vibration a real one under 20 cm⁻¹ can't be told from an imaginary one.", "In its harmonic spectrum, by frozen waves, a mode at Γ or on the zone's boundary is too soft, beside the calculation's noise, to be sure of its frequency or that it's real."]}, "run_times": {"this_property": ["r²SCAN+U finite-difference Γ-point phonons with their ground state (16 atoms, 64 k-points, spin-polarised): 5.8 min on 16 vCPUs (AMD EPYC).", "PBEsol single point, 2 runs (16 atoms, spin-polarised): 7 s (36 k-points) and 12 s (150 k-points) on 4 vCPUs (AMD EPYC).", "PBEsol DFPT Raman tensors and χ⁽²⁾ with their ground state (16 atoms, 48 k-points, 144-point k-mesh for the field's response in a reduced basis, spin-polarised): 5.6 min on 16 vCPUs (AMD EPYC).", "PBEsol single point with band energies, 2 runs (16 atoms, 150 k-points, spin-polarised): 10 s (bands at 65 k-points) and 12 s (bands at 57 k-points) on 16 vCPUs (AMD EPYC).", "Together these used 3.2 vCPU-hours."]}}